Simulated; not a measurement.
{"formula": "InTe2Se", "space_group": "P2_1/m", "property": "Seebeck coefficient against doping and temperature", "of": {"carriers": "electrons"}, "method": {"name": "Boltzmann equation at a constant relaxation time, on r²SCAN's bands with spin–orbit coupling and without rVV10", "program": "The DFT code and BoltzTraP2 26.3.1", "known_error": "In our tests on six undoped semimetals at 300 K, it had the wrong sign in four, and missed the measured coefficients by 9 to 177 μV/K. In later tests with the DFT code on ScAs and WSi₂, whose bands overlap by over 1 eV, it had the right signs, and missed their small coefficients by up to 7 μV/K. Our only test on a doped crystal whose bands overlap by over 0.1 eV in r²SCAN was Cu₃SbSe₄, which is really a semiconductor, and there it missed measured coefficients by up to 340 μV/K. Our checks add no k-points between the lines that a note describes, so a value can occasionally be off by several times what they show, above all where many bands cross near an edge, as in a supercell."}, "notes": ["Each mass is that of one parabolic band with as many electrons and the same conductivity or Seebeck coefficient. Those are of the electrons alone, and count the undoped crystal's own among them. The Seebeck mass is null where no such band was found.", "While one sign of carrier conducts, the coefficient depends on how the relaxation time changes with energy, and not on its length. The second set of values has scattering in proportion to the density of states, which in doped crystals missed measurements by more, nearly always falling short, and sometimes had the wrong sign. Among undoped semimetals it had the measured sign in CoSi, NbP, NbAs, TaAs and ScAs, but on r²SCAN's bands not in Fe₂VAl.", "Doping only moves the Fermi level in the static crystal's bands, which is crude at 10²¹ per cm³. Phonon drag and polarons are left out, and whether the crystal can be so doped or so heated isn't calculated."], "caution": "Some of these results are doubtful; see the notes after them.", "values": {"net_doping_per_cm3": [1e+18, 1e+19, 1e+20, 1e+21], "seebeck_coefficient_microvolt_per_K": {"300 K": [0, 0, 0, 1], "600 K": [0, 0, 0, 2], "900 K": [-1, -1, 0, 3]}, "seebeck_coefficient_with_scattering_by_density_of_states_microvolt_per_K": {"300 K": [0, 0, 0, 3], "600 K": [0, 0, 1, 8], "900 K": [1, 1, 2, 13]}, "seebeck_coefficient_by_axis_microvolt_per_K": {"best conducting": {"300 K": [0, 0, 0, 1], "600 K": [0, 0, 0, 2], "900 K": [0, 0, 0, 3]}, "second": {"300 K": [0, 0, 0, 1], "600 K": [-1, -1, 0, 2], "900 K": [-1, -1, 0, 3]}, "third": {"300 K": [-3, -3, -3, -10], "600 K": [-18, -18, -21, -109], "900 K": [-92, -93, -103, -206]}}, "conductivity_over_relaxation_time_1e18_per_ohm_m_s": {"300 K": [740, 740, 740, 730], "600 K": [730, 730, 730, 730], "900 K": [730, 730, 730, 720]}, "conductivity_over_relaxation_time_by_axis_1e18_per_ohm_m_s": {"best conducting": {"300 K": [1200, 1200, 1200, 1100], "600 K": [1100, 1100, 1100, 1100], "900 K": [1100, 1100, 1100, 1100]}, "second": {"300 K": [1100, 1100, 1100, 1000], "600 K": [1000, 1000, 1000, 1000], "900 K": [1000, 1000, 1000, 1000]}, "third": {"300 K": [1.6, 1.6, 1.6, 1.7], "600 K": [1.6, 1.6, 1.6, 2.3], "900 K": [1.9, 1.9, 2.0, 3.8]}}, "undoped_seebeck_coefficient_microvolt_per_K": {"300 K": 0, "600 K": 0, "900 K": -1}, "undoped_seebeck_coefficient_with_scattering_by_density_of_states_microvolt_per_K": {"300 K": 0, "600 K": 0, "900 K": 1}, "undoped_seebeck_coefficient_by_axis_microvolt_per_K": {"best conducting": {"300 K": 0, "600 K": 0, "900 K": 0}, "second": {"300 K": 0, "600 K": -1, "900 K": -1}, "third": {"300 K": -3, "600 K": -18, "900 K": -92}}, "undoped_conductivity_over_relaxation_time_1e18_per_ohm_m_s": {"300 K": 740, "600 K": 730, "900 K": 730}, "undoped_conductivity_over_relaxation_time_by_axis_1e18_per_ohm_m_s": {"best conducting": {"300 K": 1200, "600 K": 1100, "900 K": 1100}, "second": {"300 K": 1100, "600 K": 1000, "900 K": 1000}, "third": {"300 K": 1.6, "600 K": 1.6, "900 K": 1.9}}, "undoped_carriers_of_each_sign_per_cm3": {"300 K": 4.5e+21, "600 K": 4.5e+21, "900 K": 4.5e+21}, "fermi_level_above_the_conduction_band_bottom_eV": {"300 K": [1.07, 1.07, 1.08, 1.23], "600 K": [1.07, 1.07, 1.08, 1.22], "900 K": [1.07, 1.07, 1.08, 1.22]}, "conductivity_mass_in_electron_masses": {"300 K": [0.27, 0.27, 0.27, 0.3], "600 K": [0.27, 0.27, 0.27, 0.3], "900 K": [0.27, 0.27, 0.28, 0.3]}, "seebeck_mass_in_electron_masses": {"300 K": [null, null, null, null], "600 K": [0.19, 0.19, null, null], "900 K": [0.2, 0.2, 0.19, null]}, "highest_power_factor_over_relaxation_time_1e10_W_per_m_K2_s": {"300 K": null, "600 K": null, "900 K": 0.035}, "doping_at_that_power_factor_per_cm3": {"300 K": null, "600 K": null, "900 K": 1e+17}, "seebeck_coefficient_at_that_power_factor_microvolt_per_K": {"300 K": null, "600 K": null, "900 K": -1}, "overlap_of_these_bands_eV": 2.41}, "structure": {"cell": {"a": 4.406, "b": 4.289, "c": 12.587, "beta": 90.52}, "sites": [["In", "2e", 0.1025, 0.25, 0.117], ["Te", "2e", 0.2194, 0.25, 0.3411], ["Te", "2e", 0.2811, 0.25, 0.6391], ["Se", "2e", 0.2726, 0.25, 0.915]], "relaxed_in": "r²SCAN+rVV10", "starting_structure": "a calculated one from the Alexandria database"}, "ground_state": {"method": "r²SCAN+rVV10", "program": "dft", "energy_above_hull_meV_per_atom": 85, "magnetic_order": "none"}, "notes_on_the_results": {"notes": ["The undoped crystal's own electrons and holes change the coefficient by 10 μV/K or more up to 10²¹ per cm³ at 300 K, up to 10²¹ at 600 K and up to 10²¹ at 900 K, and the second set's often at heavier doping and lower temperature too. Those values, of which some even have their sign reversed, hang on the overlap, and on giving electrons and holes the same relaxation time. r²SCAN can close a real gap.", "The bands have an overlap of 2.41 eV, against an overlap of 2.51 eV without spin–orbit coupling. A narrow gap or an overlap can change much with the method, and these results with it.", "The sums count the calculated bands' states within 1.2 eV of the band edges, with BoltzTraP2's limit on the Fermi function's argument (fd._FD_XMAX) set to 60. For the second set, our script finds the mean squared velocity at each energy in bins of 0.005 meV, on up to eight randomly shifted k-meshes.", "BoltzTraP2 interpolated the bands from 3,226 k-points that symmetry leaves distinct, and misses further points in and around the overlap by about 5 meV. The crystal's lattice planes lie up to 12.6 Å apart, so each k-point near a band edge was put on a line of 16 across the zone, at right angles to those planes. As a check, the sums were repeated with lines of half as many, and with a Fourier series that is smoother from one line to the next, and on a coarser mesh of the interpolated bands, each time with other random shifts. That changes the given tables of Seebeck coefficients and conductivities by 5% or less, with a coefficient's size taken as at least 86 μV/K and at most 500. Any that it changes by over 5%, or doesn't give, is null, as is an axis's coefficient wherever its conductivity is. So is any mass or power factor that rests on one, or itself changes by over 10%, or whose best doping isn't settled.", "If the real crystal has a gap, even HSE06 may leave it too narrow or closed, since the structure was relaxed without one, which can move the bonds that set it.", "The undoped values hang on the overlap, and the coefficient above all on the assumption that electrons and holes have the same relaxation time. At 900 K the two sets disagree even in its sign, so the bands alone don't settle it.", "The values without an axis are for grains of all orientations side by side. In so low a symmetry the axes are the conductivity's principal ones, which are found anew at each doping and temperature. It can conduct under 5% as well along the third as it does at best, so the coefficient there is of little use, and a few carriers of the other sign can set it.", "The highest power factor is sought among the dopings of 10¹⁷ to 10²¹ per cm³ that give the coefficient the carriers' own sign, and leave the Fermi level within 0.5 eV of the overlap. At 900 K it is still rising at one of those limits. At 900 K its coefficient is under 100 μV/K in size, so the carriers' own conduction of heat would leave a poor thermoelectric."]}, "run_times": {"this_property": ["r²SCAN single point (8 atoms, 36 k-points): 5 s on 4 vCPUs (AMD EPYC).", "r²SCAN single point (8 atoms, 378 k-points): 11 s on 16 vCPUs (AMD EPYC).", "r²SCAN single point with band energies (8 atoms, 196 k-points, bands at 270 k-points): 14 s on 16 vCPUs (AMD EPYC).", "r²SCAN+SOC single point with band energies, 4 runs (8 atoms, 240 k-points): from 28 s (bands at 50 k-points) to 74 s (bands at 275 k-points) on 16 vCPUs (AMD EPYC), summing to 3.9 min.", "r²SCAN+SOC single point with band energies, 10 runs (8 atoms, 240 k-points): from 60 s (bands at 241 k-points) to 4.4 min (bands at 240 k-points) on 16 vCPUs (Intel Xeon), summing to 26 min.", "BoltzTraP2, band interpolation and Boltzmann transport, 2 runs (8 atoms, 14 bands, 3,226 irreducible k-points): 2.4 min each on 16 vCPUs (AMD EPYC).", "BoltzTraP2, band interpolation and Boltzmann transport, 2 runs (8 atoms, 14 bands): 2.0 min (2,070 irreducible k-points) and 2.3 min (3,226 irreducible k-points) on 4 vCPUs (AMD EPYC).", "Together these used 9.6 vCPU-hours."]}}